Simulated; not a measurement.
{"formula": "LaNb2Al4", "space_group": "I4/mmm", "property": "relaxed structure and formation energy", "method": {"name": "r²SCAN", "program": "dft", "known_error": "On alloys and other crystals with few anions or none in our tests, it missed measured formation enthalpies by 0.05 eV per atom and volumes by 1.5% on average. Its competing phases and elements may have used any of our builds. Put on one zero, their energies agreed within 0.13 meV per atom in nine of ten, but about one magnetic run in fifty ended in another state."}, "notes": ["A learned potential took the relaxation's first steps, and DFT finished it. No distortion of lower symmetry was looked for, except any that an order of spins or orbitals brings, so the crystal may be unstable against one.", "The hull is built from a list of measured and predicted phases of these elements, in the same method. Most of those were relaxed by a learned potential and then loosely by DFT, which in a few left the potential's cell as it was.", "In our tests the cohesive energies of 22 transition metals missed by 0.4 eV per atom on average, and a compound carries its elements' errors in proportion.", "The states at the Fermi level are averaged over about 0.1 eV.", "The formation energy is relative to double hcp La, bcc Nb and fcc Al.", "Our list of phases has no other structure of this formula, so none was compared."], "values": {"formation_energy_eV_per_atom": -0.397, "energy_above_hull_meV_per_atom": 64, "cohesive_energy_eV_per_atom": 4.85, "band_gap_eV": 0.0, "states_at_fermi_level_per_eV_per_atom": 0.89, "unenhanced_sommerfeld_coefficient_mJ_per_K2_per_mol_of_atoms": 2.11, "density_g_per_cm3": 5.29, "volume_Å3_per_atom": 19.39, "magnetic_order": "none", "dimensions_of_bonding": 3, "is_polar": false, "nearest_neighbours_Å": {"Al–Al": 2.71, "Nb–Nb": 2.73, "La–Al": 3.07}, "neighbours": {"La": "12 Al (4 at 3.07 and 8 at 3.34 Å) and 8 Nb at 3.78 Å", "Nb": "2 Nb at 2.73 Å, 8 Al at 2.90 Å and 4 La at 3.78 Å", "Al": "4 Al (2 at 2.71 and 2 at 2.97 Å), 4 Nb at 2.90 Å and 3 La (1 at 3.07 and 2 at 3.34 Å)"}, "lowest_mixture_of_other_formulas": [{"formula": "LaAl2", "space_group": "Fd-3m", "share_of_atoms": 0.429, "formation_energy_eV_per_atom": -0.541, "structure_is_from": "the Materials Project"}, {"formula": "Nb2Al", "space_group": "P4_2/mnm", "share_of_atoms": 0.343, "formation_energy_eV_per_atom": -0.349, "structure_is_from": "the Materials Project"}, {"formula": "NbAl3", "space_group": "I4/mmm", "share_of_atoms": 0.229, "formation_energy_eV_per_atom": -0.481, "structure_is_from": "the Materials Project"}], "energy_above_that_mixture_meV_per_atom": 64}, "structure": {"cell": {"a": 7.046, "c": 5.469}, "sites": [["La", "2a", 0, 0, 0], ["Nb", "4d", 0, 0.5, 0.25], ["Al", "8h", 0.308, 0.308, 0]], "relaxed_in": "r²SCAN", "before_relaxation": {"source": "a calculated one from the Alexandria database", "space_group": "I4/mmm", "cell": {"a": 7.058, "c": 5.477}, "sites": [["La", "2a", 0, 0, 0], ["Nb", "4d", 0, 0.5, 0.25], ["Al", "8h", 0.3077, 0.3077, 0]]}}, "notes_on_the_results": {"notes": ["No lower state came from starting with parallel or opposed spins."]}, "run_times": {"relaxation_and_ground_state": ["The learned potential PET-MAD, first guess at the structure, which DFT may not use (7 atoms): 14 s on 4 vCPUs (Intel Xeon).", "r²SCAN single point, 9 runs: from 10 s (7 atoms, 256 k-points, light settings) to 32 s (14 atoms, 128 k-points, spin-polarised, light settings) on 4 vCPUs (Intel Xeon), summing to 2.9 min.", "r²SCAN single point, 2 runs (14 atoms, 128 k-points, spin-polarised, light settings): 10 to 11 s each on 16 vCPUs (Intel Xeon).", "r²SCAN relaxation (7 atoms, 7×7×7 k-mesh, 5 steps): 18 s on 4 vCPUs (Intel Xeon).", "r²SCAN single point with band energies (7 atoms, 7×7×7 k-mesh, bands at 150 k-points): 24 s on 4 vCPUs (Intel Xeon).", "Together these used 21 vCPU-minutes."]}}